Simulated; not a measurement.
{"formula": "Pr5Ir4Sn10", "space_group": "P4/mbm", "property": "relaxed structure and formation energy", "method": {"name": "r²SCAN", "program": "our DFT code", "known_error": "On compounds of trivalent lanthanides with 4f in the core in our tests, it missed measured volumes by 1.5% and five formation enthalpies by 0.1 eV per atom on average. Its competing phases and elements may have used any of our builds. Put on one zero, their energies agreed within 0.13 meV per atom in nine of ten, but about one magnetic run in fifty ended in another state."}, "notes": ["A learned potential took the relaxation's first steps, and DFT finished it. No distortion of lower symmetry was looked for, except any that an order of spins or orbitals brings, so the crystal may be unstable against one.", "The values with spin–orbit coupling rest on a further run, with no atom moved. All the others leave it out. The coupling's change in the states at the Fermi level is from a coarse mesh of k-points, which in our tests left it up to 0.06 per eV per atom off.", "The hull is built from a list of measured and predicted phases of these elements, in the same method. Most of those were relaxed by a learned potential and then loosely by DFT, which in a few left the potential's cell as it was.", "The states at the Fermi level are averaged over about 0.1 eV.", "A label such as Pr1 counts that element's sites, in the structure's order.", "The formation energy is relative to double hcp Pr, fcc Ir and grey Sn.", "Our list of phases has no other structure of this formula, so none was compared.", "Pr is calculated as trivalent, with its 4f electrons held in the core, so their moment and levels are left out. Its PAW file is pslibrary's, regenerated with an added f projector that was set by agreement with VASP.", "Holding 4f in the core leaves false steps in formation energy from one lanthanide to the next. The energy above the hull mostly cancels these steps. r²SCAN puts grey tin, the reference for Sn, about 0.1 eV per atom too far below white tin, the metal (against the real difference in Mehl et al., arXiv:2010.07168). So a metal's formation energy can be about 0.1 eV too high for each Sn atom, as our fit to measured intermetallics also finds, with a wide scatter. That changes its energy above the hull only where elemental Sn is a competing phase. A frozen 4f shell overstates the lanthanides' contraction.", "Its values with spin–orbit coupling are our DFT code's without it, plus the changes that VASP finds in r²SCAN, since our DFT code can't add it with our PAW files that hold 4f electrons in the core."], "structure": {"cell": {"a": 14.115, "c": 4.681}, "sites": [["Pr", "2a", 0, 0, 0], ["Pr", "4h", 0.1114, 0.6114, 0.5], ["Pr", "4h", 0.3232, 0.8232, 0.5], ["Ir", "8i", 0.0269, 0.2454, 0], ["Sn", "4g", 0.4294, 0.9294, 0], ["Sn", "8i", 0.1553, 0.8014, 0], ["Sn", "8j", 0.0031, 0.1632, 0.5]], "relaxed_in": "r²SCAN", "before_relaxation": {"source": "a calculated one from the Materials Project", "space_group": "P4/mbm", "cell": {"a": 14.193, "c": 4.703}, "sites": [["Pr", "2a", 0, 0, 0], ["Pr", "4h", 0.1125, 0.6125, 0.5], ["Pr", "4h", 0.3235, 0.8235, 0.5], ["Ir", "8i", 0.0273, 0.2461, 0], ["Sn", "4g", 0.4304, 0.9304, 0], ["Sn", "8i", 0.1552, 0.8018, 0], ["Sn", "8j", 0.0055, 0.1634, 0.5]]}}, "values": {"formation_energy_eV_per_atom": -0.735, "energy_above_hull_meV_per_atom": 0, "band_gap_eV": 0.0, "states_at_fermi_level_per_eV_per_atom": 0.42, "unenhanced_sommerfeld_coefficient_mJ_per_K2_per_mol_of_atoms": 0.99, "density_g_per_cm3": 9.47, "volume_Å3_per_atom": 24.54, "magnetic_order_without_4f_moments": "none", "formation_energy_with_spin_orbit_eV_per_atom": -0.734, "band_gap_with_spin_orbit_eV": 0.0, "states_at_fermi_level_with_spin_orbit_per_eV_per_atom": 0.42, "dimensions_of_bonding": 3, "is_polar": false, "nearest_neighbours_Å": {"Ir–Sn": 2.63, "Pr–Sn": 3.16}, "neighbours": {"Pr1": "12 Sn (8 at 3.28 and 4 at 3.56 Å) and 4 Ir at 3.48 Å", "Pr2": "10 Sn (4 at 3.52, 2 at 3.57 and 4 at 3.61 Å), 4 Ir at 3.66 Å and 3 Pr (2 at 4.17 and 1 at 4.23 Å)", "Pr3": "8 Sn (2 at 3.16, 2 at 3.33 and 4 at 3.34 Å), 4 Ir at 3.34 Å and 3 Pr (2 at 4.17 and 1 at 4.23 Å)", "Ir": "5 Sn at 2.63 to 2.74 Å and 5 Pr (2 at 3.34, 1 at 3.48 and 2 at 3.66 Å)", "Sn1": "2 Ir at 2.67 Å, 1 Sn at 2.82 Å and 6 Pr (2 at 3.16 and 4 at 3.52 Å)", "Sn2": "2 Ir at 2.66 and 2.74 Å, 5 Sn (1 at 2.92, 2 at 3.28 and 2 at 3.62 Å) and 5 Pr (2 at 3.34, 1 at 3.56 and 2 at 3.61 Å)", "Sn3": "2 Ir at 2.63 Å (125° apart), 4 Sn (2 at 3.26 and 2 at 3.28 Å) and 4 Pr (2 at 3.28, 1 at 3.33 and 1 at 3.57 Å)"}, "lowest_mixture_of_other_formulas": [{"formula": "PrIrSn2", "space_group": "Immm", "share_of_atoms": 0.842, "formation_energy_eV_per_atom": -0.745, "structure_is_by_analogy": true}, {"formula": "Pr5Sn11", "space_group": "Immm", "share_of_atoms": 0.105, "formation_energy_eV_per_atom": -0.648, "structure_is_by_analogy": true}, {"formula": "Pr3Sn5", "space_group": "Fdd2", "share_of_atoms": 0.053, "formation_energy_eV_per_atom": -0.753, "structure_is_by_analogy": true}], "energy_above_that_mixture_meV_per_atom": 0}, "notes_on_the_results": {"notes": ["The relaxed crystal is itself among the listed phases, one from the Materials Project, and the Materials Project or the COD lists a sample in its space group.", "No lower state came from starting with parallel or opposed spins."]}, "run_times": {"relaxation_and_ground_state": ["The learned potential PET-OMat, first guess at the structure, which DFT may not use (38 atoms): 9 s on 4 vCPUs (AMD EPYC).", "Our DFT code, r²SCAN single point (38 atoms, 12 k-points, spin-polarised): 80 s on 4 vCPUs (Intel Xeon).", "Our DFT code, r²SCAN single point, 11 runs: from 18 s (38 atoms, 40 k-points, spin-polarised, light settings) to 1.9 min (76 atoms, 36 k-points, spin-polarised, light settings) on 16 vCPUs, summing to 7.9 min.", "Our DFT code, r²SCAN relaxation (38 atoms, 40 k-points, 5 steps): 58 s on 16 vCPUs (Intel Xeon).", "Our DFT code, r²SCAN single point with band energies (38 atoms, 81 k-points, bands at 45 k-points): 27 s on 16 vCPUs (AMD EPYC)."]}}